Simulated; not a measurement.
{"material": "R-3c LaAlO₃(01-12) on Im-3m Nb(100), which rearranged", "what": "A dielectric film's permittivity, and the inverse capacitance of its ideal interface, calculated in r²SCAN+rVV10", "check_against_measurements": "The interface capacitance from this method failed its check against measurements, so it is only an ideal, abrupt interface's and shouldn't be taken for a real device's. On six measured capacitors it did worse than guessing, being about 60 m²/F too low for two of amorphous Al₂O₃, for which sapphire stood in, and from 7 too low to 9 too high for the others. The permittivities were far better than guessing, but also missed the bars that were set beforehand: the static one through a few crystals with soft modes, and the electronic one narrowly.", "cell": {"method": "Both lattices are from r²SCAN+rVV10 in VASP, and the electrode is strained to fit the film. This is the pair's smallest fit, whose faces needn't be those that would grow. The learned potential PET-MAD, with D3's dispersion, relaxed 32 placings and chose the endings and how the two lie. r²SCAN+rVV10 in our DFT code then relaxed the stack to 0.01 eV/Å, within any symmetry that it nearly had, and with the electrode's last 3 Å held where that potential left it. The DFT runs have no spin. It wasn't searched for unstable modes, and nothing tests whether the two would react.", "film": {"bulk_lattice_lengths_A": [5.35, 5.35, 13.066], "atoms": 120, "thickness_between_outer_atoms_A": 23.0, "plane_at_the_interface_before_relaxing": "2 La and 2 O"}, "electrode": {"bulk_lattice_lengths_A": [3.294, 3.294, 3.294], "atoms": 30, "thickness_between_outer_atoms_A": 8.0, "plane_at_the_interface_before_relaxing": "5 Nb", "strain_in_the_plane": "+2.7% and +2.5%"}, "shortest_distance_across": "1.94 Å, from the electrode's Nb to the film's O"}, "warnings": ["Some of these results are doubtful; see the notes after them."], "definitions": "The permittivity is along the film's normal. For a film of thickness t, 1/C per area is t/(ε ε₀) plus this one interface's inverse capacitance, and a capacitor's other interface adds its own. t counts from where the film would begin if all its atoms had the density of its middle, and each Å by which that plane is moved into the film adds 11.29/ε m²/F. A negative value only means that the film acts thinner than t. The added oxide thickness is the same quantity in Å of SiO₂. The electrode's imperfect screening is included. A small part of that, the Fermi level's rise within its bands, was worked out from its levels outside the program. Here t counts from 1.74 Å above the electrode's highest atom. Our DFT code's own output counts t from the input's dielectric_boundary, midway between the two sides, and lacks that small part, so it prints another value.", "with_relaxed_ions": {"method": "r²SCAN+rVV10, on 4×4 k-points with 0.15 eV of Gaussian smearing. A charged sheet over the film draws in 3×10¹² electrons per cm², and the values come from a straight line through the potential's change in the film. The ions relax in its field, at 0 K, with the film free along its normal and in shear but clamped in its plane. Constant forces cancel those that the first relaxation left.", "program": "Our DFT code (PAW, 500 eV)", "known_error": "The permittivity was a median of 4% from measurements at room temperature, on 39 crystals, but four of the five measured above 30 came out 18 to 110% too high. The inverse capacitance failed its check, and in trials on about 40 stacks a thicker film, a tighter relaxation or an electrode's finer k-mesh moved it by up to 0.8 m²/F, but for one that then fell into another structure.", "warnings": ["Some of these results are doubtful; see the notes after them."], "errors_from_the_lines_bend_and_any_leak_alone": {"permittivity": 0.5, "inverse_capacitance_m2_per_F": 0.1}, "static_permittivity": 26.1, "inverse_interface_capacitance_m2_per_F": 0.5, "added_oxide_thickness_A": 0.2, "notes_on_the_results": {"warnings": ["The gate stack's results may be inaccurate because the permittivity varies by 1.8% near the middle of the film. Use a thicker film of one material."]}}, "with_frozen_ions": {"method": "r²SCAN+rVV10, on 4×4 k-points with 0.15 eV of Gaussian smearing. A charged sheet over the film draws in 3×10¹² electrons per cm², and the values come from a straight line through the potential's change in the film. The ions are frozen.", "program": "Our DFT code (PAW, 500 eV)", "known_error": "The permittivity was 5% too high on average, against 36 measured crystals. This inverse capacitance wasn't compared with measurements. A k-mesh twice as fine moved it by up to 0.3 m²/F on ten electrodes. VASP repeated it within 0.5 on five of the six stacks that had a value in both codes.", "errors_from_the_lines_bend_and_any_leak_alone": {"permittivity": 0.01, "inverse_capacitance_m2_per_F": 0.1}, "electronic_permittivity": 4.43, "inverse_interface_capacitance_m2_per_F": 0.6, "added_oxide_thickness_A": 0.2}, "bulk_crystal": {"method": "The dielectric response of the film's bulk crystal in r²SCAN+rVV10, along the film's normal, at 0 K and in a fixed cell", "program": "our DFT code", "known_error": "Against measurements, the electronic value was 5% too high on average (41 crystals). The static one was a median of 5% off (43), but up to 60% too high where a mode is soft, and over three times too high in rutile.", "pressure_at_this_lattice_GPa": 0.5, "static_permittivity": 25.7, "electronic_permittivity": 4.44}, "structure": {"about": "As relaxed above. The first 120 atoms are the film's.", "cell_in_the_plane_A": [[5.339, 5.35], [-5.339, 5.35]], "symbols": "La O O O Al Al O O La La O O O O Al Al O O La La O O O O Al Al O O La La O O O O Al Al O O La La O O O O Al Al O O La La O O O O Al Al O O La O La O O O Al Al O O La La O O O O Al Al O O La La O O O O Al Al O O La La O O O O Al Al O O La La O O O O Al Al O O La La O O O O Al Al O O La O Nb Nb Nb Nb Nb Nb Nb Nb Nb Nb Nb Nb Nb Nb Nb Nb Nb Nb Nb Nb Nb Nb Nb Nb Nb Nb Nb Nb Nb Nb", "positions_A": "-2.70 5.18 38.21; 2.64 3.04 38.49; -1.38 6.59 36.72; -4.03 6.59 36.73; -2.71 7.97 36.71; -0.03 5.39 36.37; 1.29 4.08 36.44; 3.98 4.08 36.43; -0.04 8.06 34.76; -2.71 5.36 34.63; -0.02 5.57 34.60; -2.71 7.85 34.73; 1.28 3.99 32.91; 3.95 4.04 32.92; -0.03 5.36 32.75; 2.64 2.68 32.79; -1.35 6.72 32.65; -4.00 6.67 32.64; -2.70 5.37 30.88; -0.03 8.03 30.90; 2.65 2.87 30.89; -0.04 10.54 30.89; -1.40 6.66 29.11; 1.27 1.39 29.13; 2.64 2.69 29.00; -0.03 5.36 28.99; 1.35 4.07 28.88; -1.32 9.34 28.87; -0.02 8.04 27.11; -2.69 5.36 27.10; -0.01 5.53 27.11; -2.70 7.88 27.11; 1.26 3.97 25.32; 3.93 4.08 25.33; -0.02 5.37 25.21; 2.65 2.69 25.22; -1.30 6.76 25.12; -3.96 6.64 25.10; -2.68 5.37 23.31; -0.01 8.04 23.34; 2.66 2.83 23.33; -0.02 10.57 23.33; -1.40 6.65 21.50; 1.27 1.41 21.53; 2.66 2.70 21.45; -0.01 5.36 21.43; 1.38 4.09 21.34; -1.29 9.33 21.35; -0.01 8.03 19.58; -2.67 5.36 19.46; 0.02 5.48 19.49; -2.68 7.95 19.58; 1.31 3.99 17.65; -1.32 9.33 17.72; 0.00 0.02 17.63; -2.66 8.03 17.78; -1.31 6.77 17.57; 1.34 1.41 17.64; -0.02 2.67 16.05; -0.24 5.19 15.54; 2.64 5.18 38.21; -2.70 3.04 38.49; 3.96 6.59 36.72; 1.31 6.59 36.73; 2.63 7.97 36.71; 5.31 5.39 36.37; -4.05 4.08 36.44; -1.36 4.08 36.43; -0.04 2.71 34.76; 2.63 5.36 34.63; -0.02 0.22 34.60; 2.63 7.85 34.73; 1.28 9.34 32.91; -1.39 4.04 32.92; 5.31 5.36 32.75; 2.64 8.03 32.79; -1.35 1.37 32.65; 1.34 6.67 32.64; 2.64 5.37 30.88; -0.03 2.68 30.90; -2.69 2.87 30.89; -0.04 5.19 30.89; 3.94 6.66 29.11; 1.27 6.74 29.13; 2.64 8.04 29.00; 5.31 5.36 28.99; -3.99 4.07 28.88; -1.32 3.99 28.87; -0.02 2.69 27.11; 2.64 5.36 27.10; -0.01 0.18 27.11; 2.63 7.87 27.11; 1.26 9.32 25.32; -1.41 4.08 25.34; 5.32 5.37 25.21; 2.65 8.04 25.22; -1.30 1.41 25.11; 1.37 6.64 25.09; 2.66 5.37 23.30; -0.02 2.69 23.34; -2.67 2.84 23.33; -0.04 5.21 23.32; 3.95 6.65 21.52; 1.26 6.76 21.56; 2.65 8.04 21.45; 5.33 5.36 21.43; -3.96 4.09 21.35; -1.30 3.98 21.31; 0.00 2.68 19.60; 2.66 5.34 19.44; 0.00 0.11 19.53; 2.62 7.89 19.59; 1.32 9.31 17.74; -1.34 3.98 17.74; -0.03 5.38 17.57; 2.66 8.02 17.80; -1.32 1.42 17.65; 1.32 6.75 17.50; 0.08 8.10 15.95; -5.29 5.35 15.76; 0.97 9.56 6.00; -0.10 1.01 7.40; 0.99 9.58 9.01; -0.05 1.01 10.69; 1.06 9.50 12.24; -0.22 0.43 13.89; -1.17 3.14 6.00; -2.24 5.29 7.40; -1.16 3.15 9.03; -2.23 5.28 10.70; -1.03 3.21 12.37; -1.89 5.30 14.03; -0.10 6.35 6.00; -1.17 8.49 7.40; -0.13 6.34 9.00; -1.18 8.48 10.63; -0.12 6.42 12.21; -1.59 8.56 13.55; 3.10 5.28 6.00; 2.04 7.42 7.40; 3.10 5.29 8.97; 2.04 7.46 10.64; 3.10 5.30 12.09; 2.40 7.39 13.63; 2.03 2.07 6.00; 0.97 4.22 7.40; 2.04 2.07 9.03; 0.94 4.21 10.67; 1.90 1.99 12.35; 1.02 4.81 13.91"}, "notes_on_the_results": {"warnings": ["The electrode's bonds have changed by 0.16 Å rms since it was joined, so it may no longer have the named structure."]}, "run_times": ["structure search with the learned potential PET-MAD and D3 (150 atoms): 339 s on 16 vCPUs (AMD EPYC).", "r²SCAN+rVV10 relaxation of the stack in our DFT code (150 atoms): 1,156 s on 32 vCPUs (AMD EPYC).", "r²SCAN+rVV10 gating of the stack with frozen ions in our DFT code (150 atoms): 610 s on 32 vCPUs (AMD EPYC).", "r²SCAN+rVV10 gating of the stack with relaxed ions in our DFT code (150 atoms): 2,486 s on 60 vCPUs (AMD EPYC).", "r²SCAN+rVV10 dielectric response of the bulk crystal in our DFT code (10 atoms): 48 s on 16 vCPUs (AMD EPYC)."]}